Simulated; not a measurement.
{"formula": "SrMg2Sn2", "space_group": "P2_1/m", "property": "optical response and colour of a metal", "method": {"name": "r²SCAN", "program": "dft", "known_error": "In our tests on 21 metals, its reflectance near 633 nm missed the measured one by 4 percentage points in the median, but by 19 to 28 in copper, TiN and AuAl₂, and in an earlier test by 38 in VN."}, "notes": ["The spectrum is that of independent particles, without local fields or spin–orbit coupling. The free electrons' damping isn't calculated, but taken as 0.1 eV. The transitions between bands are smeared by 0.1 eV, and their lifetimes, which would smooth peaks and dips, are left out.", "A reflectance is a flat surface's at normal incidence, and the colour is that of its mirror reflection in daylight. They and ε are means over polarisations. The film is free-standing and has that mean ε, and the sunlight is AM1.5G. The sphere is far smaller than the wavelength, and a value for a range is a mean over photon energy. The dip is the lowest clear local minimum from 390 to 750 nm, and its place is only rough.", "The lowest plasmon is taken as the first energy at which ε₁ rises through zero with an ε₂ under 2, or under 5 if that zero is sharp. The strongest peak of energy loss can lie far higher. Over 8 eV ε₁ often grazes zero, so the plasmon can be many eV wide, and another zero could have counted. Its energy hasn't been tested against measurement."], "caution": "The crystal's structure or ground state is in some doubt; see the notes after the results.", "values": {"unscreened_plasma_energy_of_free_electrons_eV": 2.69, "least_unscreened_plasma_energy_over_polarisations_eV": 0.61, "polarisation_of_plasmon_and_onset": "in the direction in which the crystal conducts best", "lowest_plasmon_eV": 11.62, "interband_onset_eV": null, "reflectance_percent": {"450 nm": 57, "550 nm": 51, "633 nm": 46, "650 nm": 46}, "permittivity_at_633_nm": {"ε1": 14, "ε2": 18}, "dip_in_reflectance": {"wavelength_nm": 730, "reflectance_percent": 46}, "interband_ε2": {"0.5 eV": 12, "0.75 eV": 25, "1 eV": 17, "1.25 eV": 17, "1.5 eV": 15, "2 eV": 19, "3 eV": 22, "5 eV": 4.4}, "colour_CIELAB": {"L*": 76, "a*": -1, "b*": -7, "C*": 7}, "sunlight_absorbed_by_an_opaque_piece_percent": 48, "daylight_through_a_10_nm_film_percent": 19, "width_of_hyperbolic_range_eV": 0.16, "absorption_of_a_small_sphere_in_water_um2_per_um3": {"400 to 700 nm": 9.6, "700 to 1350 nm": 4.9}, "mean_interband_ε2_from_800_to_2500_nm": 18}, "structure": {"cell": {"a": 4.794, "b": 4.795, "c": 12.182, "beta": 91.4}, "sites": [["Sr", "2e", 0.2305, 0.25, 0.2513], ["Mg", "2e", 0.2853, 0.25, 0.8639], ["Mg", "2e", 0.7488, 0.25, 0.5], ["Sn", "2e", 0.2573, 0.25, 0.6379], ["Sn", "2e", 0.7869, 0.25, 1.0001]], "relaxed_in": "r²SCAN", "starting_structure": "a guess, made by putting other elements into another crystal's structure, and relaxing or resizing it with learned potentials"}, "ground_state": {"method": "r²SCAN", "program": "dft", "energy_above_hull_meV_per_atom": 12, "magnetic_order": "none"}, "notes_on_the_results": {"notes": ["The free electrons' plasma energy is 2.69 eV (4.0 along b, 2.3 along a and 0.6 along c). The plasmon is given for light polarised in the direction in which the crystal conducts best. That polarisation's ε₁ first rises through zero at 1.47 eV, but with an ε₂ of 14 that is too damped to count as a plasmon. The lowest zero that is sharp, or has little loss, is the plasmon at 11.62 eV.", "Up to 8 eV, the mean ε₂ of the transitions between bands has local peaks of 25 at 0.8 eV and 27 at 2.6 eV. For light polarised in the direction in which the crystal conducts best, the ε₂ of the transitions between bands is already over 1 at 0.3 eV, the lowest energy that is looked at, so no onset is given. A clear window, in which it stays under 1 just above the plasmon, is looked for only where the plasmon lies under 5 eV.", "At 633 nm, by axis, ε is 7.4 + 13i along b, 7.5 + 15i along a and 26 + 27i along c. Depending on the polarisation, the reflectance runs from 41 to 55%, a contrast of 13 points by the unrounded values.", "The absorption of a small sphere of it in water has no strong, clear peak between 0.5 and 5 eV, but rises to 107 μm² per μm³ by 5 eV. The sphere's plasmon needs ε₁ near −3.5 and a small ε₂.", "From 0.3 eV, the lowest energy that is looked at, to 0.46 eV the crystal is hyperbolic: ε₁ is negative for one polarisation and positive for another, and in both larger in size than ε₂. The loss matters least at 0.32 eV, where ε is −117 + 62i along b and 16 + 2.8i along c. Its upper end is set by the negative ε₁, and just beyond it ε is −35 + 35i along b.", "The remaining notes are on the crystal's structure and ground state.", "The crystal lies 12 meV per atom above another structure of this formula, one from OQMD in space group I4/mmm."]}, "run_times": {"this_property": ["r²SCAN single point with independent-particle optics (10 atoms, 240 k-points, 120-point k-mesh for the optics, 146 bands, k·p interpolation between the k-points): 27 s on 16 vCPUs (AMD EPYC)."]}}